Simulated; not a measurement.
{"formula": "LaPdBi", "space_group": "F-43m", "property": "point defect", "of": {"defect": "Bi vacancy"}, "method": {"name": "r²SCAN+rVV10 supercell at one k-point, searched from several starting structures in PBEsol, corrected for its size, and set against HSE06's band edges", "program": "VASP 6.6.1, with our DFT code for the band edges and the permittivity, and pydefect 0.10.1 for the correction"}, "notes": ["Charges from +3 to −1 were calculated, in a supercell of 48 atoms whose images lie 11.9 Å apart. There, at one mean-value k-point, away from Γ, VASP relaxed nine defect structures with PBEsol, and then, with r²SCAN+rVV10, the best at each charge that the defect held. A relaxation stops, often at its first step in the second functional, once it is predicted to gain under 4 meV more in the first or 8 meV in the second, and that gain is counted. One that runs out of steps may have up to 50 meV left. The size correction (after Kumagai and Oba) uses a static permittivity of 21.", "The remaining notes are on the crystal's structure and ground state.", "The ground state's two gaps alone don't show whether spin–orbit coupling has inverted the bands.", "Without spin–orbit coupling, the gap in r²SCAN+rVV10 of a compound of Pb, Bi or Po can be far wider than the real one, as it is in PbTe and Bi₂Te₃.", "With spin–orbit coupling a gap in r²SCAN+rVV10 is usually too narrow, unless the bands are inverted, so it needn't be nearer the real one than the gap without."], "caution": "Some of these results are doubtful; see the notes after them.", "values": {"host_band_gap_eV": 0.48, "stable_charges": [2, 1], "further_charges_may_be_stable": true, "transition_levels": [{"charges": "+2/+1", "above_valence_band_eV": null, "below_conduction_band_eV": null}], "formation_energy_with_fermi_level_at_valence_band_top_eV": {"+3": 3.17, "+2": 2.46, "+1": null}, "formation_energy_with_fermi_level_in_mid_gap_eV": 2.93, "growth_for_these_energies": {"favours_the_defect": "most", "chemical_potentials_from_elements_at_0_K_eV": {"Bi": -1.35}, "in_equilibrium_with": ["solid LaBi from the Materials Project", "solid LaPd₃ from the Materials Project"]}, "opposite_growth": {"chemical_potentials_from_elements_at_0_K_eV": {"Bi": -0.01}, "in_equilibrium_with": ["solid LaBi₂ from our own calculations", "solid PdBi₂ from Alexandria"], "adds_to_formation_energy_eV": 1.34}, "unpaired_electrons": {"+2": 1}}, "structure": {"cell": {"a": 6.888}, "sites": [["La", "4a", 0, 0, 0], ["Pd", "4c", 0.25, 0.25, 0.25], ["Bi", "4b", 0.5, 0.5, 0.5]], "relaxed_in": "r²SCAN+rVV10", "starting_structure": "a calculated one from the Materials Project"}, "ground_state": {"method": "r²SCAN+rVV10", "program": "our DFT code", "energy_above_hull_meV_per_atom": 0, "magnetic_order": "none"}, "notes_on_the_results": {"notes": ["Aligned by the mean electrostatic potential, HSE06's valence-band top lies 0.10 eV below r²SCAN+rVV10's, and its conduction-band bottom 0.02 eV above r²SCAN+rVV10's, whose gap is 0.36 eV with the supercell's settings. These values leave out spin–orbit coupling, which narrows the ground state's gap by 0.19 eV. Unless it is said below, a deep level stays put while those edges move, so its depth changes by that edge's shift.", "The level (+2/+1) isn't given: a further electron may well be held like the one before it, but this method can't show how deeply. It isn't known whether the defect can turn negative.", "At a charge of +2, with one unpaired electron, its 4 nearest Pd (at first 2.98 Å away) move about 0.25 Å outwards, and its 6 nearest La (at first 3.44 Å away) move by under 0.05 Å on average.", "Much of the conduction-band bottom lies on La, whose 4f levels r²SCAN+rVV10 misplaces, so the defect's levels are less sure than usual.", "Whether a charge more negative than +1 is stable isn't known, since that turns on an energy that this method can't give.", "These numbers aren't settled, and are only for information. With the Fermi level at the valence-band top, the formation energy came out at 2.88 eV or less at a charge of +1 and 3.34 eV or less at 0. A bound isn't a run's energy, but that of the next charge with a weakly bound carrier added.", "At a charge of +3, where it isn't stable, the last carriers may be the band's own, which only so small a cell holds near the defect."], "on_the_method": {"known_error": "This sort of defect wasn't checked systematically, but donors' levels deeper than 0.1 eV were 0.4 eV from measured ones on average, and anion vacancies' 0.6 eV; formation energies were 0.5 eV off for Schottky and Frenkel pairs, nearly all in halides, and a like calculation of neutral oxygen vacancies was 0.8 eV off."}}, "run_times": {"this_property": ["Our DFT code, r²SCAN single point, 2 runs (3 atoms): 5 s (5×5×5 k-mesh) and 5 s (8×8×8 k-mesh) on 4 vCPUs (AMD EPYC).", "Our DFT code, r²SCAN single point with band energies, 2 runs (3 atoms, 7×7×7 k-mesh): 4 s (bands at 8 k-points) and 7 s (bands at 69 k-points) on 4 vCPUs (AMD EPYC).", "Our DFT code, HSE06 single point with band energies (3 atoms, 6×6×6 k-mesh, bands at 1 k-point): 10 s on 16 vCPUs (AMD EPYC).", "Our DFT code, r²SCAN single point with band energies (3 atoms, 6×6×6 k-mesh, bands at 4 k-points): 3 s on 4 vCPUs (Intel Xeon).", "Our DFT code, r²SCAN DFPT Γ-point phonons, permittivity and Born charges with their ground state (3 atoms, 8×8×8 k-mesh, 12×12×12 k-mesh for the density and further k-points of its own for the field's response): 52 s on 4 vCPUs (Intel Xeon).", "pydefect, finite-size charge corrections, 11 runs: 2 s each on 4 vCPUs (Intel Xeon), summing to 22 s.", "Its runs, timed or not, include those on the perfect crystal, and any on an element, but not those behind its hull of competing phases."]}}